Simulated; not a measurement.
{"formula": "VRhPd", "space_group": "I4mm", "property": "magnetic ground state among collinear orders", "method": {"name": "r²SCAN", "program": "dft", "known_error": "On metals of V to Ni other than oxides and halides in our tests, it told rightly whether a magnet has a net moment or is an antiferromagnet in 82 of 96, made strong magnets' net moments 14% too large on average, and gave moments to 13 of 22 that have no magnetic order. Its competing phases and elements may have used any of our builds. Put on one zero, their energies agreed within 0.13 meV per atom in nine of ten, but about one magnetic run in fifty ended in another state."}, "notes": ["The moments are spins alone, and a site's is that within a sphere whose radius is about 0.4 of its atom's shortest bond.", "Plain r²SCAN's moments in the antiferromagnetic metals that we tested were about right where the measured ones are large, but 1 to 2 μB too high where those are about 2 μB or less. Plain r²SCAN also gives moments, small or large, to many metals that have no magnetic order."], "caution": "Some of these results are doubtful; see the notes after them.", "values": {"magnetic_order": "antiferromagnetic", "kind_of_order_is_decided_in_this_method": true, "net_moment_μB_per_formula_unit": 0.0, "site_moments_μB": {"V": [0.85, -0.85]}, "list_of_orders": [{"order": "spins opposed in none of the V–V pairs at 2.77 Å and all at 5.86 Å (1.0 μB on V)", "energy_meV_per_magnetic_atom": -8.3}, {"order": "the ground state's order (spins opposed in half of the V–V pairs at 2.77 Å and 1/4 at 5.86 Å)", "energy_meV_per_magnetic_atom": -6.8}, {"order": "spins opposed in half of the V–V pairs at 2.77 Å and 3/4 at 5.86 Å", "energy_meV_per_magnetic_atom": -6.0}, {"order": "spins opposed in 1/4 of the V–V pairs at 2.77 Å and 3/4 at 5.86 Å", "energy_meV_per_magnetic_atom": -5.5}, {"order": "parallel spins", "energy_meV_per_magnetic_atom": 0}, {"order": "spins opposed in all of the V–V pairs at 2.77 Å and half at 5.86 Å (0.5 μB on V)", "energy_meV_per_magnetic_atom": 38}]}, "structure": {"cell": {"a": 2.752, "c": 11.119}, "sites": [["V", "2a", 0, 0, 0], ["Rh", "2a", 0, 0, 0.3525], ["Pd", "2a", 0, 0, 0.6661]], "relaxed_in": "r²SCAN", "starting_structure": "a calculated one from the Alexandria database"}, "ground_state": {"method": "r²SCAN", "program": "dft", "energy_above_hull_meV_per_atom": 67}, "notes_on_the_results": {"notes": ["By their coarse meshes of k-points, the list's energies can be several meV off.", "Spins are opposed in half of the V–V pairs at 2.75 Å and in half at 3.89 Å. The spins form (110) layers 1.9 Å apart, two up and two down.", "This is the lowest state found from ten collinear starts. The list's distances and energies, per V, are from rougher runs with fewer k-points, on the structure relaxed from parallel spins. With the two compared states relaxed and with the full k-points, this state lies 12.6 meV per V below parallel spins. The order that is lowest in the list ends 3.2 meV per V above this one. The list leaves out further states, from −3.4 up.", "By our own fit to the orders' energies, the couplings compete. So a non-collinear order, which this search leaves out, may be lower.", "In its magnetic order, a distortion strains the crystal by up to 0.2% and shifts atoms by up to 0.02 Å, which is averaged out in the structure that is given."]}}